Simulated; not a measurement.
{"formula": "Ba5As4", "space_group": "Cmce", "property": "relaxed structure and formation energy", "method": {"name": "r²SCAN+rVV10", "program": "dft", "known_error": "On compounds with a large volume per atom in our tests, it missed measured formation enthalpies by 0.06 eV per atom and volumes by 1.7% on average. Its competing phases and elements may have used any of our builds. Put on one zero, their energies agreed within 0.13 meV per atom in nine of ten, but about one magnetic run in fifty ended in another state."}, "notes": ["A learned potential took the relaxation's first steps, and DFT finished it. No distortion of lower symmetry was looked for, except any that an order of spins or orbitals brings, so the crystal may be unstable against one.", "The hull is built from a list of measured and predicted phases of these elements, in the same method. Most of those were relaxed by a learned potential and then loosely by DFT, which in a few left the potential's cell as it was.", "A label such as Ba1 counts that element's sites, in the structure's order.", "The formation energy is relative to bcc Ba and grey As."], "caution": "Some of these results are doubtful; see the notes after them.", "structure": {"cell": {"a": 16.849, "b": 8.544, "c": 8.618}, "sites": [["Ba", "4a", 0, 0, 0], ["Ba", "16g", 0.1469, 0.1689, 0.3357], ["As", "8d", 0.198, 0, 0], ["As", "8f", 0, 0.1051, 0.6042]], "relaxed_in": "r²SCAN+rVV10", "before_relaxation": {"source": "a calculated one from the Open Quantum Materials Database", "space_group": "Cmce", "cell": {"a": 17.086, "b": 8.639, "c": 8.713}, "sites": [["Ba", "4a", 0, 0, 0], ["Ba", "16g", 0.1469, 0.1682, 0.337], ["As", "8d", 0.1975, 0, 0], ["As", "8f", 0, 0.1053, 0.6044]]}}, "values": {"formation_energy_eV_per_atom": -1.375, "energy_above_hull_meV_per_atom": 0, "cohesive_energy_eV_per_atom": 3.97, "band_gap_eV": 0.8, "gap_is_direct": false, "least_direct_gap_eV": 1.12, "density_g_per_cm3": 5.28, "volume_Å3_per_atom": 34.46, "magnetic_order": "none", "dimensions_of_bonding": 3, "is_polar": false, "nearest_neighbours_Å": {"As–As": 2.54, "Ba–As": 3.28}, "neighbours": {"Ba1": "6 As (2 at 3.34, 2 at 3.49 and 2 at 3.53 Å) [BaAs₆ octahedron]", "Ba2": "6 As at 3.28 to 3.72 Å", "As1": "7 Ba at 3.28 to 3.35 Å", "As2": "1 As at 2.54 Å and 8 Ba at 3.43 to 3.72 Å"}, "shortest_distances_of_other_pairs_Å": {"Ba–Ba": 3.77}, "lowest_mixture_of_other_formulas": [{"formula": "Ba11As10", "space_group": "Immm", "share_of_atoms": 0.583, "formation_energy_eV_per_atom": -1.322, "structure_is_by_analogy": true}, {"formula": "Ba3As2", "space_group": "I-42d", "share_of_atoms": 0.417, "formation_energy_eV_per_atom": -1.353, "structure_is_by_analogy": true}], "energy_above_that_mixture_meV_per_atom": -40}, "notes_on_the_results": {"notes": ["Through its 6 As, Ba1 shares faces with 8 Ba, and corners with 16 Ba (Ba–As–Ba 120 to 142°). Through its 6 As, Ba2 shares faces with 4 Ba, edges with 7 Ba, and corners with 13 Ba (Ba–As–Ba 114 to 150°).", "Another structure of this formula, one built by analogy with a form of Ba₅P₄, in space group Pnma, is level with the crystal, and has nearly the same volume.", "The relaxed crystal is itself among the listed phases, one built by analogy with a form of Ba₅P₄.", "No moments survive from a start with parallel spins.", "The band gap is indirect, from Γ to a point near k = (0, 0.46, 0). The least direct gap lies at a point near k = (0, 0.39, 0). Here k is in the reciprocal axes of the conventional cell.", "At its size, the gap in r²SCAN+rVV10 is typically 20 to 40% too narrow, by our tests, and can be under half the real one."]}, "run_times": {"relaxation_and_ground_state": ["The learned potential PET-MAD, first guess at the structure, which DFT may not use (18 atoms): 9 s on 4 vCPUs (Intel Xeon).", "r²SCAN+rVV10 single point, 2 runs (18 atoms): 11 s (3×3×3 k-mesh, spin-polarised) and 12 s (72 k-points) on 16 vCPUs (AMD EPYC).", "r²SCAN+rVV10 relaxation (18 atoms, 36 k-points, 6 steps): 16 s on 16 vCPUs (AMD EPYC).", "r²SCAN+rVV10 single point with band energies, 3 runs (18 atoms, 36 k-points): from 9 s (bands at 10 k-points) to 30 s (bands at 63 k-points) on 16 vCPUs (AMD EPYC), summing to 56 s.", "Together these used 26 vCPU-minutes."]}}